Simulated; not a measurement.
{"formula": "Hf2Al3C4", "space_group": "P6_3/mmc", "property": "plasma frequency and Fermi velocity", "method": {"name": "r²SCAN", "program": "The DFT code and BoltzTraP2 26.3.1", "known_error": "In our tests on 28 metals, its plasma frequencies missed the measured ones by 13% in the median and were mostly too high, most of all in the magnets Fe and FeSn, at 1.7 and 2.6 times the measured."}, "notes": ["BoltzTraP2 interpolated the bands from 9747 irreducible k-points. The sums over the Fermi surface are at 300 K, without spin–orbit coupling. The plasma frequency is Drude's, unscreened. All electrons are taken to have one mean free path λ, which isn't calculated. Correlations that make electrons heavier are left out."], "structure": {"cell": {"a": 3.324, "c": 22.055}, "sites": [["Hf", "4f", "1/3", "2/3", 0.5578], ["Al", "2c", "1/3", "2/3", 0.25], ["Al", "4e", 0, 0, 0.1588], ["C", "2a", 0, 0, 0], ["C", "2b", 0, 0, 0.25], ["C", "4f", "1/3", "2/3", 0.1273]], "relaxed_in": "r²SCAN", "starting_structure": "a calculated one from the Materials Project"}, "values": {"plasma_frequency_eV": 3.98, "rms_fermi_velocity_1e5_m_per_s": 8.69, "resistivity_times_mean_free_path_1e-16_ohm_m2": 27.0, "lowest_plasma_frequency_eV": 0.7, "highest_plasma_frequency_eV": 4.85, "resistivity_times_mean_free_path_along_best_axis_1e-16_ohm_m2": 18.2, "resistivity_times_mean_free_path_along_worst_axis_1e-16_ohm_m2": 862}, "ground_state": {"method": "r²SCAN", "program": "dft", "energy_above_hull_meV_per_atom": 0, "magnetic_order": "none"}, "notes_on_the_results": {"notes": ["The plasma frequency is 4.85 eV in the ab plane and 0.70 along c, with a root mean square of 3.98. On their own k-mesh, these sums have 0.094 states per eV and atom at the Fermi level.", "The resistivity times λ is 18.2 × 10⁻¹⁶ Ω m² in the ab plane and 862 along c, with a harmonic mean of 27.0.", "These figures aren't quite converged: between the two densest k-meshes that were used, the lowest, the middle and the highest plasma frequency differ by 0.06, 0.00 and 0.00 eV."]}, "run_times": {"this_property": ["r²SCAN single point with band energies, 20 runs (18 atoms, 288 k-points): from 9 s (bands at 48 k-points) to 53 s (bands at 1,624 k-points) on 16 vCPUs (AMD EPYC), summing to 11 min.", "BoltzTraP2, band interpolation and Boltzmann transport, 5 runs (18 atoms, 2 bands): from 4 s (240 irreducible k-points) to 15 s (1,400 irreducible k-points) on 4 vCPUs (Intel Xeon), summing to 37 s.", "BoltzTraP2, band interpolation and Boltzmann transport, 2 runs (18 atoms, 2 bands): 1.7 min (3,829 irreducible k-points) and 10 min (9,747 irreducible k-points) on 32 vCPUs (AMD EPYC).", "Together these used 9.2 vCPU-hours."]}}